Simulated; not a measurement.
{"formula": "KSrCoH6", "space_group": "F-43m", "property": "point defect", "of": {"defect": "Ba on K's site"}, "method": {"name": "r²SCAN supercell at one k-point, searched from several starting structures in PBEsol, corrected for its size, and set against HSE06's band edges", "program": "VASP 6.6.1, with our DFT code for the band edges and the permittivity, and pydefect 0.10.1 for the correction"}, "notes": ["Charges from +1 to −1 were calculated, in a supercell of 72 atoms whose images lie 10.7 Å apart. There, at one mean-value k-point, away from Γ, VASP relaxed ten defect structures with PBEsol, and then, with r²SCAN, the best at each charge that the defect held. A relaxation stops, often at its first step in the second functional, once it is predicted to gain under 4 meV more in the first or 8 meV in the second, and that gain is counted. One that runs out of steps may have up to 50 meV left. The size correction (after Kumagai and Oba) uses a static permittivity of 7.7.", "Only the nearest neighbours are listed, so longer bonds may be left out. HSE06 may make the gap of a non-magnetic compound of Co far too wide, as it does pyrite's by over 1 eV, so levels may lie nearer one edge or both than is given. The edges' error also passes into the formation energies of charged states, and of those with a shallow or localised carrier.", "The remaining notes are on the crystal's structure and ground state.", "The gap in r²SCAN is typically 20 to 30% too narrow, by our tests."], "caution": "Some of these results are doubtful; see the notes after them.", "values": {"host_band_gap_eV": 4.38, "stable_charges": [1, 0], "transition_levels": [{"charges": "+1/0", "above_valence_band_eV": 4.17, "below_conduction_band_eV": 0.2, "kind": "shallow donor"}], "formation_energy_with_fermi_level_at_valence_band_top_eV": {"+1": -3.36, "0": 0.81}, "formation_energy_with_fermi_level_in_mid_gap_eV": -1.17, "growth_for_these_energies": {"chemical_potentials_from_elements_at_0_K_eV": {"Ba": -1.03, "K": -0.05}, "in_equilibrium_with": ["elemental Co", "solid KH from the Materials Project", "solid Sr₂CoH₆ (structure by analogy)", "solid KBaCoH₆ from our own calculations"]}}, "structure": {"cell": {"a": 7.536}, "sites": [["K", "4a", 0, 0, 0], ["Sr", "4b", 0.5, 0.5, 0.5], ["Co", "4c", 0.25, 0.25, 0.25], ["H", "24g", 0.0448, 0.25, 0.25]], "relaxed_in": "r²SCAN", "starting_structure": "a calculated one, made by putting other elements into a structure from the Materials Project or the Crystallography Open Database and relaxing it with the learned potential PET-OMat"}, "ground_state": {"method": "r²SCAN", "program": "our DFT code", "energy_above_hull_meV_per_atom": 0, "magnetic_order": "none"}, "notes_on_the_results": {"notes": ["Aligned by the mean electrostatic potential, HSE06's valence-band top lies 1.50 eV below r²SCAN's, and its conduction-band bottom 0.50 eV above r²SCAN's, whose gap is 2.37 eV with the supercell's settings. Unless it is said below, a deep level stays put while those edges move, so its depth changes by that edge's shift.", "The level (+1/0) is shallow: no deeper state of its electron was found by a search that began in PBEsol, and a hydrogen-like model with a calculated band mass of 0.85 free-electron masses binds it by roughly 0.2 eV.", "At a charge of +1, it has 12 H at 2.69 Å and 4 Co at 3.25 Å, where K had 12 H at 2.69 Å and 4 Co at 3.26 Å.", "By these energies the crystal can't form from H₂ at 1000 K and 1 bar (−0.71 eV for H), so the growth that needs the least of that gas is taken, whether or not it is the best.", "This method can miss carriers that trap themselves on low-spin Co in its oxides, so it may miss one on Co here, and a shallow level may in truth be deep. At a charge of −1 the extra electrons spread widely from each of the search's usual starting structures that settled in PBEsol, whose conduction band lies too low. So four distorted starting structures were relaxed again at a k-point where that band lies 0.22 eV higher. None gave a settled structure with those electrons localised in the gap. A DX centre isn't ruled out.", "With the Fermi level less than 3.36 eV above the valence-band top its energy is below zero, so it would form until it had pushed the Fermi level back."], "on_the_method": {"known_error": "Twenty donors' levels were 0.15 eV from measured ones on average, but the seven deeper than 0.1 eV were 0.4 off and the worst 1.4; formation energies were 0.5 eV off for Schottky and Frenkel pairs, nearly all in halides, and a like calculation of neutral oxygen vacancies was 0.8 eV off."}}, "run_times": {"this_property": ["Our DFT code, r²SCAN single point (9 atoms, 5×5×5 k-mesh): 6 s on 4 vCPUs (Intel Xeon).", "Our DFT code, HSE06 single point with band energies (9 atoms, 5×5×5 k-mesh, bands at 2 k-points): 15 s on 16 vCPUs (Intel Xeon).", "Our DFT code, r²SCAN single point with band energies (9 atoms, 6×6×6 k-mesh, bands at 4 k-points): 9 s on 4 vCPUs (Intel Xeon).", "Our DFT code, r²SCAN DFPT Γ-point phonons, permittivity and Born charges with their ground state (9 atoms, 5×5×5 k-mesh, further k-points of its own for the field's response): 47 s on 4 vCPUs (Intel Xeon).", "pydefect, finite-size charge corrections, 9 runs: 1 to 2 s each on 4 vCPUs (AMD EPYC), summing to 17 s.", "Its runs, timed or not, include those on the perfect crystal, and any on an element, but not those behind its hull of competing phases."]}}